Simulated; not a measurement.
{"material": "amorphous SiO₂/largely crystalline HfO₂ with an oxide layer of 75% Ti and 25% Tc", "family": "dipole layers between amorphous silica and largely crystalline hafnia", "design": {"dopant": "Tc", "codopant": "Ti", "share": 75}, "added_cations_1e14_per_cm2": {"Tc": 1.81, "Ti": 5.44}, "method": "Learned potentials made this structure. NEP89 quenched the two films, and PET-MAD relaxed them, and then, with every mass set to 25 u, melted the middle of the stack at 5000 K, held it at 3200 K for 4.5 ps, cooled it to 1400 K in 9 ps and then to 100 K, and relaxed it. r²SCAN at 500 eV (PAW, Γ point, dipole correction) then relaxed it for up to 12 steps, towards 0.12 eV/Å. Atoms tagged 0 stayed where the potentials put them, and those tagged 2 moved as one body. The undoped stacks' and crystalline oxides' values were calculated beforehand in the DFT code, with the same PAW files. A threshold shift is the vacuum step of a blank, which is the same stack with a layer of HfO₂, less this stack's. In trials with Tc alone, no chain of bonds joined the silica to the hafnia in 8 of 11 cells. The shift of such a cell is that of two separate faces with the oxide between them, and not of a bonded gate stack.", "check_against_measurements": "This method missed its check: for six elements, differences between mean shifts were 0.32 V off, where 0.25 was allowed and predicting no change gives 0.44. That supports a large change's direction, and not its size. The other quantities are unchecked. No measured shift was compared for Tc. Measured with Ti alone, in other stacks: about +0.25 V for 1 nm of its oxide (Maeng et al., Applied Physics Letters 96, 082905, 2010).", "limits": "There is no silicon channel, gate metal or fixed charge, and the layer was put at the interface by hand. The potentials have no explicit long-range electrostatics. PET-MAD's energies favour large dipoles more than r²SCAN's do, so it probably exaggerates differences between layers. The slab's free faces can set its gap. The melt's height is fixed by an assumed volume for each oxide, which the added thickness mostly repeats.", "note": "This is one small glass. Its step scatters from glass to glass by 0.6 to 1.2 V, depending on the layer, so only the mean of many is a prediction. A state's shares are as the DFT code divides it among the atoms, and another division would give other shares.", "zero_of_the_shifts": "The blank only adds HfO₂ to HfO₂, which should shift nothing, yet its vacuum step lies 0.26 ± 0.05 V from that of the stack with no layer, for an unknown cause. So the zero of these shifts is unsure by about that much, and those from the blank were mostly more negative than the measured ones.", "threshold_shift_of_all_cells_V": {"mean": -0.349, "standard_error": 0.079, "cells": 114, "mean_from_the_stack_with_no_layer": -0.101}, "r2SCAN": {"vacuum_step_hafnia_less_silica_eV": -1.205, "slab_gap_eV": 0.897, "highest_filled_state_shares": {"O": 0.95, "Si": 0.0, "Hf": 0.04, "Ti": 0.0, "Tc": 0.0}, "lowest_empty_state_shares": {"O": 0.47, "Si": 0.0, "Hf": 0.02, "Ti": 0.02, "Tc": 0.49}, "threshold_shift_V": -0.624, "largest_force_left_eV_per_angstrom": 0.093, "dopants": {"Tc": {"effective_coordination_number": 4.4, "oxygen_bond_angstrom": 1.778, "share_of_its_oxygens_on_Si": 0.0, "share_of_its_oxygens_on_Hf": 0.56}, "Ti": {"effective_coordination_number": 4.34, "oxygen_bond_angstrom": 1.864, "share_of_its_oxygens_on_Si": 0.43, "share_of_its_oxygens_on_Hf": 0.3}}, "Si_O_Si_bridges": 42, "oxygens_on_one_Si": 12, "O_O_bonds": 0}, "structure_from_the_learned_potentials": {"cell_angstrom": [10.5, 10.5, 30.0], "elements": "O O Si O O Si O O O O Si Si O Si O O Si Si Si O Si O O O Si Si O O O O Si Si O O O O Si O O O O O Si O Si Si O Si O O O O Si O O O O O O O O Si O Si Si Si O O Si O O O O O Hf O O O O O O Hf Hf Hf Hf O Hf Hf O O O O O O O Hf O Hf O O O O O O Hf O Hf Hf O O Hf O Hf O O O O O Hf Hf Hf O O Hf O O O Hf O O O Hf Hf O O Hf O O O O Hf Hf O O O Ti O O O Tc Tc Ti O O O Ti O O O O O Ti O O Ti Ti O O O O O", "tags": "100111001101111001110010100101000110100000010100001100010110011111110101211221212111122111112222212112211222112221221111111122221112212212112222111111111111111111111111111", "positions_angstrom": [[8.13, 7.332, 13.747], [4.109, 6.675, 7.481], [1.584, 4.051, 8.005], [3.9, 2.62, 12.325], [7.306, 5.076, 11.088], [1.144, 5.642, 10.659], [2.352, 7.379, 5.728], [8.678, 5.124, 7.622], [2.956, 1.895, 9.966], [8.786, 3.468, 9.698], [1.629, 8.667, 6.449], [8.643, 8.828, 13.405], [9.597, 0.934, 11.383], [1.517, 8.688, 9.64], [8.912, 0.292, 18.846], [1.655, 8.47, 8.075], [7.398, 9.168, 8.538], [9.379, 9.939, 10.774], [4.334, 2.216, 10.844], [2.045, 5.237, 11.945], [3.836, 0.393, 6.306], [2.869, 3.189, 7.537], [3.454, 7.038, 13.134], [0.127, 3.354, 7.84], [3.818, 7.617, 14.59], [7.943, 5.652, 6.258], [7.91, 9.407, 5.438], [0.192, 9.562, 9.921], [6.96, 10.434, 7.617], [1.454, 7.219, 10.334], [5.672, 6.67, 7.901], [6.789, 10.482, 5.997], [5.194, 10.15, 5.756], [2.824, 9.624, 9.955], [0.25, 3.587, 18.23], [5.534, 3.272, 6.663], [9.928, 2.073, 12.503], [0.074, 8.82, 5.961], [6.182, 8.06, 8.597], [6.534, 6.389, 6.57], [7.602, 4.289, 5.385], [2.514, 9.981, 6.054], [3.943, 3.288, 6.307], [4.925, 0.7, 10.48], [9.007, 8.393, 6.163], [3.273, 0.056, 15.184], [3.984, 0.674, 7.912], [2.973, 6.073, 6.475], [8.116, 2.613, 7.288], [3.692, 1.853, 5.552], [6.542, 5.082, 14.539], [1.638, 4.57, 9.551], [9.042, 3.619, 8.136], [3.614, 4.779, 5.653], [7.008, 1.477, 5.352], [4.703, 5.455, 11.473], [8.846, 6.849, 5.611], [4.68, 8.518, 17.071], [9.005, 3.382, 12.254], [8.65, 8.45, 7.762], [5.913, 5.393, 8.869], [3.616, 0.459, 9.486], [7.341, 9.861, 13.435], [8.789, 4.405, 11.022], [3.502, 5.515, 12.6], [5.821, 4.842, 10.436], [9.269, 8.828, 11.932], [5.41, 3.284, 10.266], [7.038, 2.917, 6.122], [8.007, 9.77, 9.905], [1.665, 5.462, 7.226], [2.096, 3.183, 15.574], [0.425, 6.015, 24.641], [6.733, 5.918, 20.931], [3.226, 4.258, 20.326], [8.065, 7.756, 22.633], [5.345, 0.761, 22.828], [2.453, 0.53, 16.471], [8.11, 2.504, 24.587], [0.79, 7.798, 19.164], [0.42, 2.515, 24.646], [2.697, 0.904, 20.521], [2.257, 7.475, 20.497], [10.486, 4.149, 20.166], [5.072, 9.489, 19.4], [0.418, 9.518, 24.648], [6.818, 4.255, 24.214], [5.301, 2.518, 18.387], [1.632, 9.573, 20.803], [6.678, 9.951, 17.956], [4.899, 0.294, 15.269], [3.612, 8.091, 19.204], [8.065, 4.253, 22.629], [8.11, 9.501, 24.593], [5.344, 4.26, 22.824], [1.567, 7.766, 24.219], [0.095, 0.763, 22.83], [0.171, 9.601, 19.415], [2.815, 7.772, 22.632], [3.646, 5.72, 18.099], [9.132, 2.593, 21.003], [8.065, 0.752, 22.634], [5.344, 7.764, 22.826], [6.643, 2.02, 19.979], [3.43, 4.526, 16.171], [0.093, 7.765, 22.832], [4.229, 2.511, 23.114], [6.816, 7.756, 24.217], [4.01, 2.468, 21.026], [6.03, 6.153, 16.784], [1.565, 0.765, 24.222], [8.114, 6.0, 24.588], [9.481, 2.51, 23.116], [6.018, 7.414, 19.062], [5.668, 2.509, 24.641], [2.861, 9.517, 24.592], [3.492, 4.515, 13.93], [6.788, 9.427, 20.545], [7.214, 4.036, 20.58], [7.864, 7.43, 20.613], [1.562, 2.079, 17.408], [3.158, 3.248, 18.132], [4.132, 9.87, 21.055], [7.962, 0.623, 20.546], [2.816, 4.264, 22.628], [2.866, 6.016, 24.583], [2.863, 2.519, 24.59], [9.483, 6.01, 23.115], [1.558, 2.872, 20.539], [8.595, 4.153, 16.057], [7.719, 8.048, 16.291], [9.479, 9.512, 23.119], [6.814, 0.756, 24.219], [9.361, 9.48, 21.016], [5.672, 6.009, 24.638], [4.233, 6.012, 23.11], [9.377, 5.981, 20.983], [0.095, 4.26, 22.83], [1.342, 0.757, 18.928], [3.834, 6.041, 21.043], [1.57, 4.263, 24.217], [4.228, 9.513, 23.117], [5.668, 9.509, 24.645], [2.816, 0.77, 22.635], [6.78, 2.233, 14.349], [2.507, 2.706, 13.548], [9.589, 1.482, 13.973], [8.591, 8.102, 18.769], [3.467, 6.527, 15.745], [4.869, 6.983, 17.797], [8.224, 9.268, 17.471], [8.967, 3.183, 17.476], [5.448, 7.805, 14.566], [1.524, 5.468, 20.214], [10.038, 5.459, 10.943], [6.88, 6.806, 14.946], [8.487, 4.219, 19.07], [7.144, 2.557, 17.332], [7.93, 0.22, 15.918], [2.689, 0.978, 13.978], [0.977, 2.583, 12.589], [9.682, 0.4, 15.397], [9.793, 9.33, 14.434], [9.956, 9.556, 17.039], [6.842, 3.586, 15.557], [6.581, 0.475, 14.644], [3.041, 9.003, 14.802], [5.368, 4.136, 19.496], [10.147, 1.763, 16.645], [4.261, 0.789, 18.889], [5.089, 3.501, 16.388]]}, "structure_after_r2SCAN": {"cell_angstrom": [10.5, 10.5, 30.0], "elements": "O O Si O O Si O O O O Si Si O Si O O Si Si Si O Si O O O Si Si O O O O Si Si O O O O Si O O O O O Si O Si Si O Si O O O O Si O O O O O O O O Si O Si Si Si O O Si O O O O O Hf O O O O O O Hf Hf Hf Hf O Hf Hf O O O O O O O Hf O Hf O O O O O O Hf O Hf Hf O O Hf O Hf O O O O O Hf Hf Hf O O Hf O O O Hf O O O Hf Hf O O Hf O O O O Hf Hf O O O Ti O O O Tc Tc Ti O O O Ti O O O O O Ti O O Ti Ti O O O O O", "tags": "100111001101111001110010100101000110100000010100001100010110011111110101211221212111122111112222212112211222112221221111111122221112212212112222111111111111111111111111111", "positions_angstrom": [[8.246, 7.296, 13.771], [4.109, 6.675, 7.481], [1.584, 4.051, 8.005], [3.986, 2.582, 12.333], [7.333, 5.058, 11.091], [1.165, 5.651, 10.656], [2.352, 7.379, 5.728], [8.678, 5.124, 7.622], [2.998, 1.9, 9.98], [8.8, 3.458, 9.7], [1.629, 8.667, 6.449], [8.723, 8.805, 13.404], [9.606, 0.915, 11.403], [1.525, 8.696, 9.636], [8.995, 0.26, 18.824], [1.655, 8.47, 8.075], [7.398, 9.168, 8.538], [9.39, 9.929, 10.766], [4.393, 2.19, 10.837], [2.071, 5.258, 11.945], [3.836, 0.393, 6.306], [2.869, 3.189, 7.537], [3.557, 7.01, 13.137], [0.127, 3.354, 7.84], [3.948, 7.593, 14.58], [7.943, 5.652, 6.258], [7.91, 9.407, 5.438], [0.202, 9.574, 9.908], [6.96, 10.434, 7.617], [1.468, 7.231, 10.338], [5.672, 6.67, 7.901], [6.789, 10.482, 5.997], [5.194, 10.15, 5.756], [2.828, 9.632, 9.96], [0.328, 3.562, 18.234], [5.534, 3.272, 6.663], [9.977, 2.059, 12.501], [0.074, 8.82, 5.961], [6.182, 8.06, 8.597], [6.534, 6.389, 6.57], [7.602, 4.289, 5.385], [2.514, 9.981, 6.054], [3.943, 3.288, 6.307], [4.957, 0.671, 10.46], [9.007, 8.393, 6.163], [3.359, 0.027, 15.192], [3.984, 0.674, 7.912], [2.973, 6.073, 6.475], [8.116, 2.613, 7.288], [3.692, 1.853, 5.552], [6.607, 5.07, 14.543], [1.654, 4.576, 9.551], [9.042, 3.619, 8.136], [3.614, 4.779, 5.653], [7.008, 1.477, 5.352], [4.724, 5.42, 11.452], [8.846, 6.849, 5.611], [4.712, 8.496, 17.062], [9.064, 3.375, 12.255], [8.65, 8.45, 7.762], [5.913, 5.393, 8.869], [3.632, 0.455, 9.485], [7.417, 9.823, 13.47], [8.819, 4.394, 11.021], [3.54, 5.494, 12.585], [5.854, 4.821, 10.423], [9.306, 8.804, 11.915], [5.467, 3.257, 10.261], [7.038, 2.917, 6.122], [8.012, 9.765, 9.909], [1.665, 5.462, 7.226], [2.181, 3.124, 15.558], [0.488, 5.986, 24.644], [6.788, 5.898, 20.932], [3.294, 4.23, 20.342], [8.128, 7.727, 22.635], [5.408, 0.731, 22.83], [2.492, 0.474, 16.46], [8.172, 2.475, 24.59], [0.893, 7.778, 19.142], [0.482, 2.486, 24.649], [2.786, 0.874, 20.523], [2.347, 7.445, 20.503], [10.562, 4.127, 20.172], [5.156, 9.45, 19.405], [0.481, 9.488, 24.65], [6.88, 4.226, 24.217], [5.377, 2.484, 18.386], [1.703, 9.538, 20.813], [6.768, 9.941, 17.966], [4.98, 0.302, 15.324], [3.7, 8.035, 19.191], [8.128, 4.224, 22.632], [8.172, 9.472, 24.595], [5.407, 4.231, 22.827], [1.63, 7.737, 24.221], [0.157, 0.734, 22.833], [0.279, 9.57, 19.416], [2.878, 7.742, 22.634], [3.716, 5.684, 18.06], [9.203, 2.551, 20.993], [8.128, 0.723, 22.637], [5.407, 7.734, 22.829], [6.727, 1.984, 19.96], [3.506, 4.488, 16.142], [0.155, 7.736, 22.834], [4.292, 2.482, 23.116], [6.878, 7.727, 24.22], [4.089, 2.436, 21.018], [6.146, 6.146, 16.806], [1.628, 0.736, 24.224], [8.177, 5.971, 24.59], [9.543, 2.481, 23.118], [6.081, 7.386, 19.051], [5.731, 2.48, 24.644], [2.923, 9.488, 24.594], [3.527, 4.491, 13.915], [6.876, 9.406, 20.533], [7.282, 4.02, 20.584], [7.916, 7.404, 20.638], [1.641, 2.053, 17.405], [3.247, 3.205, 18.107], [4.202, 9.821, 21.047], [8.058, 0.621, 20.55], [2.879, 4.234, 22.631], [2.928, 5.986, 24.585], [2.926, 2.489, 24.593], [9.545, 5.98, 23.118], [1.63, 2.845, 20.532], [8.676, 4.154, 16.057], [7.835, 8.061, 16.308], [9.541, 9.483, 23.121], [6.877, 0.726, 24.221], [9.438, 9.468, 21.002], [5.735, 5.98, 24.641], [4.295, 5.983, 23.112], [9.43, 5.961, 20.976], [0.157, 4.231, 22.833], [1.441, 0.727, 18.926], [3.902, 6.013, 21.038], [1.633, 4.234, 24.219], [4.291, 9.484, 23.12], [5.73, 9.479, 24.648], [2.878, 0.74, 22.638], [6.886, 2.205, 14.365], [2.573, 2.658, 13.534], [9.66, 1.481, 13.986], [8.688, 8.101, 18.776], [3.63, 6.495, 15.738], [4.934, 6.956, 17.773], [8.326, 9.253, 17.496], [9.052, 3.181, 17.476], [5.576, 7.803, 14.564], [1.598, 5.444, 20.195], [10.061, 5.454, 10.94], [6.988, 6.775, 14.953], [8.562, 4.198, 19.074], [7.232, 2.54, 17.314], [8.037, 0.208, 15.926], [2.778, 0.934, 13.975], [1.039, 2.535, 12.573], [9.804, 0.383, 15.396], [9.879, 9.318, 14.418], [10.049, 9.542, 17.022], [6.927, 3.56, 15.563], [6.672, 0.45, 14.676], [3.161, 8.972, 14.8], [5.446, 4.102, 19.49], [10.218, 1.76, 16.651], [4.35, 0.751, 18.889], [5.173, 3.484, 16.373]]}, "run_times": ["melt and quench of 2 cells with the learned potential PET-MAD, 64 runs (171 atoms): 2,274 to 5,690 s each on 4 vCPUs (AMD EPYC, Intel Xeon).", "r²SCAN relaxation, 128 runs (171 atoms): 137 to 883 s each on 16 vCPUs (AMD EPYC, Intel Xeon).", "HSE06 single point, 3 runs (171 atoms): 1,009 to 1,162 s each on 16 vCPUs (AMD EPYC)."]}